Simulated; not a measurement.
{"formula": "Ti2W3As4", "space_group": "Cm", "property": "plasma frequency and Fermi velocity", "method": {"name": "r²SCAN", "program": "The DFT code and BoltzTraP2 26.3.1", "known_error": "In our tests on 28 metals, its plasma frequencies missed the measured ones by 13% in the median and were mostly too high, most of all in the magnets Fe and FeSn, at 1.7 and 2.6 times the measured."}, "notes": ["BoltzTraP2 interpolated the bands from 946 irreducible k-points. The sums over the Fermi surface are at 300 K, without spin–orbit coupling. The plasma frequency is Drude's, unscreened. All electrons are taken to have one mean free path λ, which isn't calculated. Correlations that make electrons heavier are left out."], "caution": "The crystal's structure or ground state is in some doubt; see the notes after the results.", "structure": {"cell": {"a": 13.506, "b": 3.349, "c": 9.504, "beta": 134.31}, "sites": [["Ti", "2a", 0, 0, 0], ["Ti", "2a", 0.3658, 0, 0.6657], ["W", "2a", 0.0639, 0, 0.7351], ["W", "2a", 0.6725, 0, 0.607], ["W", "2a", 0.7413, 0, 0.349], ["As", "2a", 0.0842, 0, 0.3306], ["As", "2a", 0.3123, 0, 0.8956], ["As", "2a", 0.422, 0, 0.4364], ["As", "2a", 0.6451, 0, 0.0006]], "relaxed_in": "r²SCAN", "starting_structure": "a calculated one from the Alexandria database"}, "values": {"plasma_frequency_eV": 1.86, "rms_fermi_velocity_1e5_m_per_s": 2.66, "resistivity_times_mean_free_path_1e-16_ohm_m2": 40.0, "lowest_plasma_frequency_eV": 1.74, "highest_plasma_frequency_eV": 1.93, "resistivity_times_mean_free_path_along_best_axis_1e-16_ohm_m2": 37.6, "resistivity_times_mean_free_path_along_worst_axis_1e-16_ohm_m2": 44.1}, "ground_state": {"method": "r²SCAN", "program": "dft", "energy_above_hull_meV_per_atom": 94, "magnetic_order": "none"}, "notes_on_the_results": {"notes": ["The plasma frequency is 1.93 eV at 7° from a, 1.91 along b and 1.74 at 7° from the normal to the ab plane, with a root mean square of 1.86. On their own k-mesh, these sums have 0.32 states per eV and atom at the Fermi level.", "The resistivity times λ is 37.6 × 10⁻¹⁶ Ω m² at 12° from a, 38.8 along b and 44.1 at 12° from the normal to the ab plane, with a harmonic mean of 40.0.", "The remaining notes are on the crystal's structure and ground state.", "Another structure of this formula, one from the Materials Project in space group P4_2/m, lies 59 meV per atom below the crystal."]}, "run_times": {"this_property": ["r²SCAN single point with band energies, 5 runs (9 atoms, 288 k-points): from 23 s (bands at 148 k-points) to 47 s (bands at 320 k-points) on 16 vCPUs (Intel Xeon), summing to 3.2 min.", "BoltzTraP2, band interpolation and Boltzmann transport, 3 runs (9 atoms, 5 bands): from 2 s (148 irreducible k-points) to 4 s (946 irreducible k-points) on 4 vCPUs (Intel Xeon), summing to 8 s.", "Together these used 52 vCPU-minutes."]}}